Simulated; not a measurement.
{"formula": "NiAs2O6", "space_group": "P-31m", "property": "band gap", "method": {"name": "HSE06, without phonons or spin–orbit coupling", "program": "dft", "known_error": "In our tests on 44 magnetic insulators of 3d metals, HSE06 missed the measured gap, mostly an edge of absorption, by 0.7 eV on average, and was usually too wide."}, "notes": ["Whether the gap is direct is judged in the zone of the magnetic cell, which is twice as large as the crystal's primitive cell and folds its bands.", "Excitations within a partly filled d shell can absorb light far below this gap.", "The remaining notes are on the crystal's structure and ground state.", "r²SCAN+U can choose the wrong magnetic order, or give one to a crystal that really has none."], "structure": {"cell": {"a": 4.774, "c": 4.449}, "sites": [["Ni", "1a", 0, 0, 0], ["As", "2d", "1/3", "2/3", 0.5], ["O", "6k", 0.3621, 0, 0.2737]], "relaxed_in": "r²SCAN+U (U = 2.4 eV on Ni)", "starting_structure": "a calculated one from the Materials Project"}, "values": {"band_gap_eV": 4.64, "gap_type": "indirect", "least_direct_gap_eV": 5.02, "sizes_of_the_largest_moments_within_atomic_spheres_μB": {"Ni": 1.76}}, "measured": ["Measured: ordered moment 2.11 μB (for Ni, neutron powder diffraction).", "Measured: ordered moment 2.11 μB (for Ni)."], "ground_state": {"method": "r²SCAN+U", "program": "dft", "energy_above_hull_meV_per_atom": 0, "band_gap_eV": 3.41, "magnetic_order": "antiferromagnetic"}, "run_times": {"this_property": ["HSE06 single point with band energies (18 atoms, 48 k-points, bands at 2 k-points, spin-polarised): 81 s on 16 vCPUs (Intel Xeon)."]}}